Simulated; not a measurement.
{"formula": "WMoTe2Se2", "space_group": "P-6m2", "property": "doping limits", "method": {"name": "r²SCAN+rVV10 supercells of the charged native defects, at one k-point, corrected for their size, and set against HSE06's band edges", "program": "VASP 6.6.1, with our DFT code for the band edges and the permittivity, and pydefect 0.10.1 for the correction", "known_error": "Where two crystals' limits differed by 0.75 eV or more, the one with the lower value had reached the higher measured carrier density in 26 of 26 p-type pairs, mostly against three oxides, and 36 of 47 n-type ones, and in wide gaps the limits can be too hopeful by 0.7 eV or more."}, "notes": ["The limits are from vacancies of W, Mo, Te and Se; interstitial W, Mo, Te and Se; the antisites Se on W, Se on Mo, Te on W, Te on Mo, W on Se, W on Te, Mo on Se and Mo on Te. Net charges are in brackets, with any spin. With its electrons paired, each is taken at its usual charges, or, if it has none, at growing charges of both signs, up to one that is too great for it, and beyond 4 only as far as its ions' full charges lead. Unpaired electrons are tried where one of those states has a level for them. A listed state needn't be the defect's stable one anywhere in the gap, and at a high charge may include carriers that the host traps beside it. The supercell has 54 atoms, and its images lie 10.2 Å apart. There, at one mean-value k-point, away from Γ, VASP relaxed 124 defect structures with PBEsol, and then, with r²SCAN+rVV10, each defect's best at each charge that it held. A relaxation stops, often at its first step in the second functional, once it is predicted to gain under 4 meV more in the first or 8 meV in the second, and that gain is counted. One that runs out of steps may have up to 50 meV left. The size correction (after Kumagai and Oba) uses a static permittivity of 7.5 to 18.2 by axis.", "A limit is the Fermi level at which the first of these native defects costs nothing, and says nothing of whether a dopant dissolves or is shallow.", "The remaining notes are on the crystal's structure and ground state.", "Without spin–orbit coupling, a narrow gap in r²SCAN+rVV10 of a compound of Sb, Te, Hg or Tl can be too wide as well as too narrow.", "With spin–orbit coupling a gap in r²SCAN+rVV10 is usually too narrow, so it needn't be nearer the real one than the gap without."], "caution": "Some of these results are doubtful; see the notes after them.", "structure": {"cell": {"a": 3.412, "c": 13.708}, "sites": [["W", "1a", 0, 0, 0], ["Mo", "1d", "1/3", "2/3", 0.5], ["Te", "2g", 0, 0, 0.3655], ["Se", "2h", "1/3", "2/3", 0.1187]], "relaxed_in": "r²SCAN+rVV10", "starting_structure": "a calculated one from the Alexandria database"}, "values": {"host_band_gap_eV": 1.06, "p_type_limit_above_valence_band_eV": -1.18, "n_type_limit_below_conduction_band_eV": -1.18, "growth_for_these_limits": "the best for each doping", "are_only_lower_bounds": true}, "ground_state": {"method": "r²SCAN+rVV10", "program": "our DFT code", "energy_above_hull_meV_per_atom": 35, "magnetic_order": "none"}, "notes_on_the_results": {"notes": ["Aligned by the mean electrostatic potential, HSE06's valence-band top lies 0.18 eV below r²SCAN+rVV10's, and its conduction-band bottom 0.11 eV above r²SCAN+rVV10's, whose gap is 0.76 eV with the supercell's settings. These values leave out spin–orbit coupling, which narrows the ground state's gap by 0.13 eV. The chemical potentials are bounded by the crystal's competing phases, calculated in our DFT code with r²SCAN+rVV10 at 0 K. Any lower form of its own formula is ignored. These energies put the crystal 35 meV per atom above its competing phases of other formulas, so it is taken as level with them, which narrows the chemical potentials' range or fixes them.", "p-type limit: −1.18 eV, counted from the valence-band top into the gap, and so inside the band. Only with the Fermi level there would interstitial Mo (3+, spin 3/2) cost nothing. This is with chemical potentials, counted from the elements at 0 K, of −0.52 eV for W, −0.92 eV for Mo, 0.00 eV for Te and −0.66 eV for Se, in equilibrium with elemental Te, solid MoTe₂ from the Materials Project, solid WSe₂ from the Materials Project and solid MoSe₂ from the Materials Project.", "In that growth, with the Fermi level at the valence-band top, the formation energies, in the order in which the donors would pin it, are 3.54 eV for interstitial Mo (3+, spin 3/2), 5.07 eV for interstitial Mo (4+), 5.77 eV for interstitial W (4+), 4.44 eV for interstitial W (3+, spin 3/2), 3.92 eV for interstitial Mo (2+, spin 2), 4.22 eV for Mo on Te (2+), 5.02 eV for interstitial W (2+, spin 1), 5.79 eV for Mo on Se (2+), 3.39 eV for Se on Mo (+, spin 1/2), 4.27 eV for Mo on Te (+, spin 1/2), 4.55 eV for W on Te (+, spin 1/2), 4.85 eV for interstitial Mo (+, spin 3/2), 5.20 eV for Mo on Se (+, spin 1/2), 5.48 eV for W on Se (+, spin 1/2) and 5.88 eV for interstitial W (+, spin 1/2). Where a defect costs more at a greater charge, by these energies it never takes that charge with the Fermi level in the gap. Interstitial Mo (3+, spin 3/2) has 3 Se at 2.60 Å and 3 Te at 2.72 Å.", "n-type limit: −1.18 eV, counted from the conduction-band bottom into the gap, and so inside the band. Only with the Fermi level there would the W vacancy (4−) cost nothing. This is with chemical potentials, counted from the elements at 0 K, of 0.00 eV for W, −0.57 eV for Mo, −0.17 eV for Te and −0.92 eV for Se, in equilibrium with elemental W, solid MoTe₂ from the Materials Project, solid WSe₂ from the Materials Project and solid WTe₂ from the Materials Project.", "In that growth, with the Fermi level at the conduction-band bottom, the formation energies, in the order in which the acceptors would pin it, are 4.72 eV for the W vacancy (4−), 2.64 eV for the Te vacancy (2−), 4.19 eV for the W vacancy (3−, spin 3/2), 3.24 eV for the Se vacancy (2−), 3.29 eV for the Mo vacancy (2−), 3.73 eV for the W vacancy (2−), 2.05 eV for the Te vacancy (−, spin 1/2), 4.22 eV for Te on W (2−), 4.42 eV for interstitial Se (2−), 4.90 eV for Se on W (2−), 2.65 eV for the Se vacancy (−, spin 1/2), 5.42 eV for W on Te (2−), 5.79 eV for interstitial Te (2−), 2.97 eV for the Mo vacancy (−, spin 1/2), 5.96 eV for Mo on Se (2−), 3.97 eV for Te on W (−, spin 1/2), 4.30 eV for interstitial Se (−, spin 1/2), 4.40 eV for the W vacancy (−, spin 3/2), 4.43 eV for Se on Mo (−, spin 1/2), 4.57 eV for Se on W (−, spin 1/2), 4.57 eV for Mo on Se (−, spin 3/2), 4.58 eV for Mo on Te (−, spin 1/2), 4.95 eV for W on Se (−, spin 1/2), 4.99 eV for W on Te (−, spin 1/2) and 5.23 eV for interstitial Te (−, spin 1/2). Where a defect costs more at a greater charge, by these energies it never takes that charge with the Fermi level in the gap. Around the W vacancy (4−), its 6 nearest Se (at first 2.56 Å away) move about 0.05 Å outwards.", "The Se vacancy (2+), the Se vacancy (+), the Te vacancy (2+), the Te vacancy (+), interstitial W (5+), interstitial Mo (5+), Se on W (2+), Se on W (+), Se on Mo (2+), Te on W (2+), Te on W (+), Te on Mo (2+), Te on Mo (+), W on Se (2+), W on Te (2+), Mo on Se (4+), Mo on Se (3+), Mo on Te (4+) and Mo on Te (3+) are left out, since each doesn't hold that charge here, and takes electrons from the valence band or from distant atoms. The Mo vacancy (4−), the Mo vacancy (3−), Se on W (4−), Se on W (3−), Se on Mo (2−), Te on W (4−), Te on W (3−), Te on Mo (2−), Te on Mo (−), W on Se (2−), W on Te (4−), W on Te (3−), Mo on Se (4−), Mo on Se (3−) and Mo on Te (2−) are left out, since each doesn't hold that charge here, and gives electrons to the conduction band or to distant atoms. Whether a defect holds a charge was tested only in PBEsol or r²SCAN, so a state that is left out might be held with the Fermi level between r²SCAN's band edge and HSE06's. Both limits lie beyond r²SCAN's own band edges, so such a state could pin the Fermi level sooner. W on Mo and Mo on W weren't calculated, being neutral at the ions' usual charges. But such an added ion may take another charge, so a limit may be too hopeful. A hole or an electron in a wide orbital that is made of a band's own states is taken to move with that band's edge from r²SCAN to HSE06. The formation energies above include that change, which is 0.73 eV for interstitial W (4+), 0.73 eV for interstitial Mo (4+), 0.18 eV for Se on Mo (+, spin 1/2), 0.18 eV for W on Se (+, spin 1/2), 0.73 eV for Mo on Se (2+), 0.18 eV for Mo on Se (+, spin 1/2), 0.36 eV for Mo on Te (2+), 0.22 eV for the Se vacancy (2−), 0.22 eV for the Te vacancy (2−), 0.67 eV for the W vacancy (4−), 0.33 eV for the W vacancy (3−, spin 3/2), 0.36 eV for the W vacancy (−, spin 3/2), 0.67 eV for the Mo vacancy (2−), 0.33 eV for the Mo vacancy (−, spin 1/2), 0.22 eV for interstitial Se (2−), 0.67 eV for interstitial Te (2−), 0.11 eV for interstitial Te (−, spin 1/2), 0.22 eV for Se on W (2−), 0.33 eV for Se on Mo (−, spin 1/2), 0.22 eV for Te on W (2−), 0.11 eV for W on Se (−, spin 1/2), 0.45 eV for W on Te (2−), 0.33 eV for W on Te (−, spin 1/2), 0.45 eV for Mo on Se (2−), 0.11 eV for Mo on Se (−, spin 3/2) and 0.22 eV for Mo on Te (−, spin 1/2). Far inside a band, a charge state that wasn't calculated can form first. So may one that the defect doesn't hold at the band's edge. Such a limit can therefore be too hopeful, by up to about 1 eV.", "A separate study of W on Mo found a state at a charge of +2 that isn't counted here. In the same growth it would put the p-type limit at −0.39 eV, so the one that is given may be too hopeful."]}, "run_times": {"this_property": ["Our DFT code, r²SCAN single point, 2 runs (6 atoms): 8 s (98 k-points) and 11 s (363 k-points) on 4 vCPUs (AMD EPYC).", "Our DFT code, r²SCAN single point with band energies, 2 runs (6 atoms, 243 k-points): 10 s (bands at 18 k-points) and 21 s (bands at 98 k-points) on 4 vCPUs (AMD EPYC).", "Our DFT code, HSE06 single point with band energies (6 atoms, 128 k-points, bands at 3 k-points): 1.7 min on 16 vCPUs (Intel Xeon).", "Our DFT code, HSE06 single point (6 atoms, 128 k-points): 29 s on 16 vCPUs (AMD EPYC).", "Our DFT code, r²SCAN single point with band energies (6 atoms, 243 k-points, bands at 4 k-points): 10 s on 4 vCPUs (Intel Xeon).", "Our DFT code, r²SCAN DFPT Γ-point phonons, permittivity and Born charges with their ground state (6 atoms, 363 k-points, further k-points of its own for the field's response): 38 s on 16 vCPUs (AMD EPYC).", "pydefect, finite-size charge corrections, 176 runs: 2 to 4 s each on 4 vCPUs, summing to 6.8 min.", "Its runs, timed or not, include those on the perfect crystal, and any on an element, but not those behind its hull of competing phases."]}}